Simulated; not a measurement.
{"formula": "Sc6Pt5Ge", "space_group": "P2/m", "property": "electric field gradients and quadrupole couplings", "method": {"name": "r²SCAN", "program": "dft", "known_error": "In our tests on 74 crystals, 83 quadrupole couplings of various elements lay typically 10% from the measured ones, and within 25% four times in five, though small ones can be far off."}, "notes": ["Spin–orbit coupling is left out, which can move the gradients at and beside Pt. In our tests it moved some heavy elements' by next to nothing, and Bi's in Bi₂Se₃ by over half."], "caution": "Some of these results are doubtful; see the notes after them.", "structure": {"cell": {"a": 4.743, "b": 6.448, "c": 7.374, "beta": 107.89}, "sites": [["Sc", "2i", 0, 0.2466, 0], ["Sc", "4o", 0.3115, 0.2486, 0.6609], ["Pt", "1d", 0.5, 0, 0], ["Pt", "2m", 0.1965, 0, 0.3339], ["Pt", "2n", 0.21, 0.5, 0.3198], ["Ge", "1e", 0.5, 0.5, 0]], "relaxed_in": "r²SCAN", "starting_structure": "a calculated one from the Alexandria database"}, "values": {"sites": null}, "ground_state": {"method": "r²SCAN", "program": "dft", "energy_above_hull_meV_per_atom": 56, "magnetic_order": "none"}, "notes_on_the_results": {"notes": ["The gradients are for atoms at rest. Vzz is the tensor's principal value of largest size, in 10²¹ V/m², and η its asymmetry. A site's number counts its element's sites in the structure's order. None is given as a value, since a gradient at Pt didn't settle.", "At Pt1, Vzz = +5.14 at 43° to its shortest bond (to Sc) and η = 0.41. A coarser mesh of k-points changes it by 14%.", "At Pt2, Vzz = −3.63 at 75° to its shortest bond (to Sc) and η = 0.36. A coarser mesh of k-points changes it by 16%.", "The gradient at Pt3 didn't settle, since its Vzz of about −1.61 changes by 0.49 on a coarser mesh of k-points.", "By Löwdin's projections, Pt1's d orbitals hold 9.03 electrons, and dxy + dx²−y² − (dxz + dyz)/2 − dz² is −0.01, with z along the axis of Vzz; Pt2's d orbitals hold 9.03 electrons, and dxy + dx²−y² − (dxz + dyz)/2 − dz² is −0.01, with z along the axis of Vzz. These counts move charge from anions to cations, so they compare only between sites with like neighbours, and to about 0.03 electron. A positive imbalance makes Vzz more positive, but uneven p orbitals, which aren't counted, often outweigh it.", "Vzz at other sites: Sc1 +1.35 (with η = 1.00, so of unsure sign), Sc2 −1.00, Ge −4.66.", "At another element's site that isn't called unsure, a coarser mesh of k-points may change the gradient by up to a quarter, or by 0.04 × 10²¹ V/m² where it is small."]}, "run_times": {"this_property": ["r²SCAN single point with electric field gradients, 2 runs (12 atoms, 800 eV cutoff): 38 s (440 k-points) and 78 s (900 k-points) on 16 vCPUs (AMD EPYC).", "r²SCAN single point (12 atoms, 440 k-points): 25 s on 16 vCPUs (AMD EPYC).", "Together these used 38 vCPU-minutes."]}}